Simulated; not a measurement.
{"formula": "ZrMn2CP", "space_group": "Cmcm", "property": "orbital make-up of the electronic states", "method": {"name": "r²SCAN, with Löwdin's projections of the states", "program": "our DFT code", "known_error": "In our tests on 61 crystals, our DFT code and VASP agreed within 0.05 eV on a centre and 1 point on a share nine times in ten, but another choice of orbitals often changes a share by 10 to 60% of itself, and typically moves a centre by 0.1 eV, or by 0.3 for an early metal's d and 0.7 for a metal's p."}, "notes": ["Our DFT code projects the states on free atoms' orbitals, made orthogonal by Löwdin's method, and our own script averages over energy, so counts and shares are approximate.", "A shell's centre is the mean energy of the middle 80% of its filled states, over all its element's atoms, and its marks are the means around their 10% and 90% points. Its count includes its share of the bonds, so a formally empty shell has one too.", "Energies are from the Fermi level, and states are counted down to −12 eV, or −17 for Zr 4d, C 2p and P 3p. A shell may have gaps between its marks, so its centre is a mean and needn't be a level. Weight in a distant band can pull a mark far out, and the centre too.", "Densities of states are of both spins, and are converged to about 5%, except beside narrow peaks and in dips. Those at the Fermi level are averaged over about 0.1 eV, so beside a steep edge they take in its tail.", "The rest of the states lies in shells that aren't named, such as most elements' outer s, or in no orbital, as between the atoms. Most metals' empty p shells aren't projected on, so their neighbours' counts and shares take in part of that weight.", "The remaining notes are on the crystal's structure and ground state.", "r²SCAN can give a metal moments that are too large, or that the real one lacks, and can choose the wrong order."], "structure": {"cell": {"a": 3.436, "b": 10.865, "c": 6.766}, "sites": [["Zr", "4c", 0, 0.4681, 0.25], ["Mn", "8f", 0, 0.1669, 0.0553], ["C", "4a", 0, 0, 0], ["P", "4c", 0, 0.7411, 0.25]], "relaxed_in": "r²SCAN", "starting_structure": "a calculated one, made by putting other elements into a structure from the Materials Project or the Crystallography Open Database and relaxing it with the learned potential PET-OMat"}, "values": {"filled_shells": {"Zr 4d": {"electrons_per_atom": 2.9, "centre_eV": null, "lower_mark_eV": null, "upper_mark_eV": -0.6}, "Mn 3d": {"electrons_per_atom": 5.8, "centre_eV": -2.56, "lower_mark_eV": -5.3, "upper_mark_eV": -0.6}, "C 2p": {"electrons_per_atom": 3.4, "centre_eV": -3.99, "lower_mark_eV": -5.7, "upper_mark_eV": -1.6}, "P 3p": {"electrons_per_atom": 3.8, "centre_eV": -5.04, "lower_mark_eV": -6.6, "upper_mark_eV": -2.2}}, "states_at_the_fermi_level_per_eV_per_atom": 0.5, "mean_states_per_eV_per_atom_in_ranges_from_the_fermi_level": {"−1.5 to 0 eV": 0.72, "−0.3 to 0 eV": 0.57, "0 to 0.3 eV": 0.47, "0 to 1.5 eV": 0.5}, "shares_at_the_fermi_level_percent": {"Mn 3d": 67, "Zr 4d": 15, "P 3p": 7, "C 2p": 5, "the rest": 6}, "states_at_the_fermi_level_per_eV_per_atom_of_its_element": {"Zr 4d": 0.38, "Mn 3d": 0.83, "C 2p": 0.14, "P 3p": 0.17}}, "ground_state": {"method": "r²SCAN", "program": "our DFT code", "energy_above_hull_meV_per_atom": 66, "magnetic_order": "antiferromagnetic"}, "notes_on_the_results": {"notes": ["Part of Zr 4d lies far down, among the s bands, which pull its lower mark down to −8.9 eV, and can pull its centre too, which comes out at −3.22 eV, so neither is given as a value.", "Within 1.5 eV of the Fermi level the density of states, per eV and atom and averaged over about 0.1 eV, is highest (0.97) at −1.45 eV. It stays above half of that from −2.98 to +0.03 eV, which reaches beyond those 1.5 eV. Within 1.5 eV of the Fermi level it is lowest (0.25) at +0.55 eV."]}, "run_times": {"this_property": ["Our DFT code, r²SCAN single point with density of states (20 atoms, 240 k-points, 1,140-point k-mesh for the density of states, spin-polarised): 2.5 min on 16 vCPUs (AMD EPYC)."]}}